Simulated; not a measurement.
{"stack_from_the_bottom_up": "Mo(110) | Al-terminated CuAl2(110), in a second orientation", "subject": "The electrical resistance and the adhesion of a clean, sharp join of two conductors, as at the floor of a via in a chip's wiring.", "series": ["Sharp joins of CuAl2 and Mo (what changes is their faces or their orientation, and with those the strains of the match)"], "method": {"structure": "Plane-wave PAW r²SCAN in our DFT code, at 0 K, with a smooth cutoff centred on 450 eV and no spin–orbit coupling. The slab has 170 atoms and 104 Å², with vacuum beyond it and a dipole correction. Its crystals share one plane lattice, at which each bulk was relaxed along the normal. Each lead's outer planes keep that bulk's spacing, and the upper ones move as one block. The rest was relaxed with 8 k-points in the plane and 0.2 eV of Gaussian smearing, without spin.", "search": "The learned potentials PET-MAD-XS and PET-MAD proposed forms, in 405 relaxations and short anneals. Those varied each crystal's translation and twin, and the number of each lead's atoms at its face (by whole formula units), which come from or go to its bulk. 2 of 2 independent searches ended within 0.01 J/m² of PET-MAD's lowest. r²SCAN relaxed 4 forms, and a further search followed. It held a compound lead's face at a fixed, higher count of atoms, in 5 separate runs on the same potentials, with 405 relaxations and anneals in all. Added atoms could reach further out by their own volume, but forms whose first layers mixed were set aside. Searches like the first, with that room, went on from its lowest forms for 450 more. r²SCAN relaxed 17 new forms, and the lowest of all that kept both leads' crystals whole is given. The faces, their terminations and orientation, and the repeat were chosen, and not searched. The interfaces were kept sharp, so mixing and reaction weren't tried.", "resistance": "Landauer transmission at zero bias between two semi-infinite perfect crystals, from plane-wave PAW DFT in our DFT code, in r²SCAN, PBEsol and LAK (the meta-GGA of Lebeda, Aschebrock and Kümmel), all on one structure. The junction's potential comes from a slab of 320 atoms, with about 15 Å or more of each crystal, k-points that span 38 Å or more, a Gaussian smearing of 0.1 eV and no search for lower electronic states. Each crystal's potential comes from a bulk run of its own. The plane waves fade out smoothly around 450 eV in r²SCAN, 360 eV in PBEsol and 570 eV in LAK. The conductance per area, G, is averaged over the electrons' energies at 300 K, with the atoms at rest, and is summed over 50 inequivalent k-points in r²SCAN, on a fixed mesh of 12×8. With G₁ and G₂ the perfect crystals' ballistic conductances, the specific resistance is 1/G − (1/G₁ + 1/G₂)/2, a formula that takes the arriving electrons' directions to be randomised. 1 fΩ m² is 10⁻¹⁵ Ω m².", "adhesion": "The work of adhesion parts two materials. A bare lead is left with a perfect, pure face, for which any atoms come from or go to its bulk. Each half keeps the stack's plane lattice, and was shaken and relaxed by r²SCAN, with no search for reconstructions. The energies are single points with 18 k-points and 0.15 eV of smearing, extrapolated to none, each with a search for lower electronic states, which tries other magnetic orders in r²SCAN only. PBEsol and RPBE use r²SCAN's structures, scaled evenly to their own mean volume of the two leads."}, "checks_and_errors": {"resistance": "This method missed its lab check. On sharp joins of 27 pairs of elemental metals, the main method differed from the resistances measured in cold, mostly sputtered multilayers by a factor of 1.8 on average, with 16 too high, and several off by over threefold. A magnet counted by a quarter of the sum of its two spins' resistances. Without the 4 pairs that mix most in those samples the mean factor was 1.6. Where two pairs' measurements differ by over 75%, it ordered them rightly 83% of the time. Through a layer of h-BN it was many orders of magnitude under the one measurement, whose transferred sheet may not have been in clean contact. We found no usable measurement for a conducting liner, a residue or a compound's join. As a second code, SIESTA with TBtrans repeated 88 of our smaller junctions in PBEsol, on the same structures and by the same formula. Of those, 53 had a liner or residue, and 81 were drawn at random. It gave no result on 2 more. It hadn't finished 2 more. Our DFT code's whole resistance differed from SIESTA's by a median 1.9%, and by at most 17%.", "adhesion": "Works of adhesion missed our lab check, on 12 similar pairs, nearly all with Cu. Clean cells at 0 K differed from the measurements, most of which were made hot, by 99% of their size on average (10 too high).", "our_tests_of_these_stacks": "In 12 stacks, longer leads with refined k-points moved the resistance by under 4%, but by 9% through graphene. In eight, denser k-points moved the work by under 1%. Relaxing 4 Å more of each lead moved the work by up to 3%, and the resistance by up to 4% in six joins and by 5, 9 and 21% through three crystalline films. In 12 joins drawn at random, a search of twice the effort from another seed found a form over 0.01 J/m² lower once, by 0.02 J/m². Another orientation can change both values far more. ", "limits": "A real join is often rough, mixed or contaminated. A small repeat has no widely spaced misfit dislocations, and fixes the crystals' orientation and strain."}, "layers_in_r²SCAN": {"lower Mo": {"crystal": "bcc", "surface_cells": 15, "principal_strains_in_the_plane_percent": [1.1, -2.7], "strain_along_the_normal_percent": 0.7}, "upper CuAl2": {"crystal": "θ phase", "surface_cells": 5, "principal_strains_in_the_plane_percent": [2.8, -1.1], "strain_along_the_normal_percent": -0.8, "least_angle_between_its_closest_rows_and_those_of_the_crystal_below_deg": 2}, "atoms_added_to_the_lower_and_the_upper_lead's_perfect_face": [0, 15]}, "resistance": {"by_method": {"r²SCAN": {"specific_resistance_fOhm_m2": 1.9, "conductance_per_fOhm_m2": 0.3451, "perfect_crystal's_ballistic_conductance_per_fOhm_m2": {"lower Mo": 1.17, "upper CuAl2": 0.87}, "percent_of_channels_reflected": {"lower Mo": 70.5, "upper CuAl2": 60.3}, "percent_that_must_reflect_for_want_of_a_channel_at_the_same_wavevector_of_this_cell": {"lower Mo": 26.0, "upper CuAl2": 1.0}, "change_in_the_resistance_on_every_other_k_point_percent": 1.9}, "PBEsol": {"specific_resistance_fOhm_m2": 1.7, "conductance_per_fOhm_m2": 0.3752, "perfect_crystal's_ballistic_conductance_per_fOhm_m2": {"lower Mo": 1.21, "upper CuAl2": 0.903}, "percent_of_channels_reflected": {"lower Mo": 69.0, "upper CuAl2": 58.4}, "percent_that_must_reflect_for_want_of_a_channel_at_the_same_wavevector_of_this_cell": {"lower Mo": 26.0, "upper CuAl2": 1.0}, "change_in_the_resistance_on_every_other_k_point_percent": 1.3}, "LAK": {"specific_resistance_fOhm_m2": 2.08, "conductance_per_fOhm_m2": 0.3217, "perfect_crystal's_ballistic_conductance_per_fOhm_m2": {"lower Mo": 1.13, "upper CuAl2": 0.853}, "percent_of_channels_reflected": {"lower Mo": 71.5, "upper CuAl2": 62.3}, "percent_that_must_reflect_for_want_of_a_channel_at_the_same_wavevector_of_this_cell": {"lower Mo": 25.0, "upper CuAl2": 1.0}, "change_in_the_resistance_on_every_other_k_point_percent": 0.2}}, "range_across_methods_as_percent_of_their_mean": 20.1, "what_it_adds_to_a_via_of_10_by_10_nm_in_r²SCAN_ohm": 19.0, "specific_resistance_if_the_join_scattered_every_electron_at_random_from_r²SCAN's_leads_fOhm_m2": 1.0}, "adhesion": {"lower Mo | upper CuAl2": {"work_of_adhesion_J_m2": {"r²SCAN": 3.85, "PBEsol": 3.94, "RPBE": 3.18}, "work_functions_of_the_parted_faces_in_r²SCAN_eV": {"lower half": 4.6, "upper half": 4.36}}}, "other_low_forms": [{"r²SCAN_energy_over_the_given_form_J_m2": 0.004, "r²SCAN_specific_resistance_fOhm_m2": 1.86, "doubts": ["Some of these results are doubtful; see the notes after them."], "notes_on_the_results": {"doubts": ["In r²SCAN: a crystal's potential in the slab strays from its bulk's by over 0.15 eV somewhere, so the slab may be too short."]}}], "with_copper_for_comparison": {"Cu(111) | Mo(110)": {"specific_resistance_fOhm_m2": {"r²SCAN": 1.46, "PBEsol": 1.39, "LAK": 1.53}, "work_of_adhesion_J_m2": {"r²SCAN": 3.58, "PBEsol": 3.82, "RPBE": 2.85}}, "Cu(111) | Al-terminated CuAl2(110)": {"work_of_adhesion_J_m2": {"r²SCAN": 2.43, "PBEsol": 2.59, "RPBE": 1.79}}}, "bonds_and_charges_in_r²SCAN": {"lower Mo | upper CuAl2": {"spacing_of_the_two_first_layers_A": 2.16, "their_ranges_of_heights_A": [0.11, 0.23], "pairs_of_the_two_materials": {"Mo-Al": {"shortest_A": 2.56, "within_3.19_A": {"per_nm2": 45.4, "mean_A": 2.85}}, "Mo-Cu": {"shortest_A": 2.56, "within_3.32_A": {"per_nm2": 7.7, "mean_A": 2.86}}}, "atoms_at_the_interface": {"lower Mo": {"Mo": {"atoms": 15}}, "upper CuAl2": {"Al": {"atoms": 13}, "Cu": {"atoms": 2}}}}, "the leads' deeper relaxed planes": {"lower Mo": {"Mo": {"atoms": 30}}, "upper CuAl2": {"Al": {"atoms": 20}, "Cu": {"atoms": 10}}}}, "notes": ["The given form has 15 atoms added to the upper CuAl2's perfect face. That takes diffusion, so a real interface needn't reach it. ", "The upper CuAl2 is Al-terminated as cut and when bare, but here its first layer is 13 Al + 2 Cu.", "In r²SCAN, PBEsol and LAK: a crystal's potential in the slab strays from its bulk's by over 0.15 eV somewhere, so the slab may be too short.", "The first layer of a lead with added atoms, whose spacing is given, ends at the widest gap in height that begins within 1 Å of its outermost atom."], "structure": {"about": "The relaxed slab. Its first 30 atoms and its next 35 are perfect crystal, which the lower and the upper lead continue.", "cell_A": [[8.2715, 0.0, 0.0], [3.7988, 12.5246, 0.0], [0.0, 0.0, 34.0]], "atoms_A": [["Mo", 3.725, 5.01, 8.744], ["Mo", 2.831, 7.515, 8.744], ["Mo", 10.208, 10.02, 8.744], ["Mo", 5.514, 0.0, 8.744], ["Mo", 4.62, 2.505, 8.744], ["Mo", 6.482, 5.01, 8.744], ["Mo", 5.588, 7.515, 8.744], ["Mo", 4.693, 10.02, 8.744], ["Mo", 0.0, 0.0, 8.744], ["Mo", 7.377, 2.505, 8.744], ["Mo", 9.24, 5.01, 8.744], ["Mo", 8.345, 7.515, 8.744], ["Mo", 7.451, 10.02, 8.744], ["Mo", 2.757, 0.0, 8.744], ["Mo", 1.863, 2.505, 8.744], ["Mo", 4.657, 6.262, 6.5], ["Mo", 3.762, 8.767, 6.5], ["Mo", 11.139, 11.272, 6.5], ["Mo", 6.446, 1.252, 6.5], ["Mo", 5.551, 3.757, 6.5], ["Mo", 7.414, 6.262, 6.5], ["Mo", 6.519, 8.767, 6.5], ["Mo", 5.625, 11.272, 6.5], ["Mo", 0.931, 1.252, 6.5], ["Mo", 8.308, 3.757, 6.5], ["Mo", 1.899, 6.262, 6.5], ["Mo", 9.276, 8.767, 6.5], ["Mo", 8.382, 11.272, 6.5], ["Mo", 3.688, 1.252, 6.5], ["Mo", 2.794, 3.757, 6.5], ["Al", 8.037, 6.208, 24.764], ["Al", 3.969, 3.703, 24.764], ["Al", 8.172, 1.198, 24.764], ["Al", 7.903, 11.218, 24.764], ["Al", 3.834, 8.713, 24.764], ["Al", 6.663, 3.763, 26.117], ["Al", 2.595, 1.259, 26.117], ["Al", 10.597, 11.278, 26.117], ["Al", 6.529, 8.773, 26.117], ["Al", 2.46, 6.268, 26.117], ["Al", 5.343, 6.148, 26.117], ["Al", 1.275, 3.643, 26.117], ["Al", 5.478, 1.138, 26.117], ["Al", 5.208, 11.158, 26.117], ["Al", 9.411, 8.653, 26.117], ["Al", 3.969, 3.703, 27.469], ["Al", 8.172, 1.198, 27.469], ["Al", 7.903, 11.218, 27.469], ["Al", 3.834, 8.713, 27.469], ["Al", 8.037, 6.208, 27.469], ["Cu", 1.867, 4.956, 28.23], ["Cu", 6.071, 2.451, 28.23], ["Cu", 5.801, 12.47, 28.23], ["Cu", 10.004, 9.965, 28.23], ["Cu", 5.936, 7.461, 28.23], ["Cu", 3.902, 6.208, 28.213], ["Cu", 8.105, 3.703, 28.213], ["Cu", 4.036, 1.198, 28.213], ["Cu", 3.767, 11.218, 28.213], ["Cu", 7.97, 8.713, 28.213], ["Al", 6.003, 4.956, 28.974], ["Al", 1.935, 2.451, 28.974], ["Al", 9.937, 12.47, 28.974], ["Al", 5.868, 9.965, 28.974], ["Al", 10.072, 7.461, 28.974], ["Mo", 0.942, 1.297, 15.469], ["Mo", 8.296, 3.745, 15.391], ["Mo", 7.364, 6.248, 15.45], ["Mo", 6.537, 8.777, 15.471], ["Mo", 5.651, 11.31, 15.421], ["Mo", 3.703, 1.272, 15.426], ["Mo", 2.786, 3.744, 15.433], ["Mo", 10.128, 6.22, 15.415], ["Mo", 9.29, 8.752, 15.494], ["Mo", 8.413, 11.289, 15.46], ["Mo", 6.442, 1.234, 15.446], ["Mo", 5.559, 3.758, 15.451], ["Mo", 4.632, 6.242, 15.464], ["Mo", 3.779, 8.748, 15.5], ["Mo", 11.168, 11.272, 15.469], ["Mo", 1.865, 2.505, 13.21], ["Mo", 9.233, 5.014, 13.211], ["Mo", 8.333, 7.516, 13.231], ["Mo", 7.462, 10.018, 13.232], ["Mo", 2.765, 0.004, 13.213], ["Mo", 4.627, 2.507, 13.213], ["Mo", 3.718, 5.004, 13.224], ["Mo", 2.833, 7.514, 13.234], ["Mo", 10.216, 10.013, 13.24], ["Mo", 5.522, -0.002, 13.224], ["Mo", 7.377, 2.5, 13.205], ["Mo", 6.473, 5.011, 13.218], ["Mo", 5.58, 7.518, 13.225], ["Mo", 4.694, 10.018, 13.232], ["Mo", 0.007, 0.0, 13.218], ["Mo", 2.794, 3.759, 10.985], ["Mo", 1.898, 6.266, 10.989], ["Mo", 9.279, 8.768, 10.995], ["Mo", 8.385, 11.268, 10.996], ["Mo", 3.69, 1.25, 10.984], ["Mo", 5.55, 3.76, 10.985], ["Mo", 4.654, 6.266, 10.99], ["Mo", 3.762, 8.769, 10.997], ["Mo", 11.142, 11.268, 10.993], ["Mo", 6.447, 1.248, 10.986], ["Mo", 8.306, 3.758, 10.982], ["Mo", 7.412, 6.266, 10.99], ["Mo", 6.519, 8.769, 10.994], ["Mo", 5.627, 11.269, 10.99], ["Mo", 0.932, 1.25, 10.985], ["Al", 1.945, 4.991, 19.544], ["Al", 5.56, 0.028, 17.706], ["Al", 0.11, 0.024, 17.593], ["Al", 7.658, 9.948, 17.596], ["Cu", 5.957, 7.499, 19.978], ["Cu", 8.038, 6.176, 19.737], ["Cu", 8.159, 1.227, 19.746], ["Cu", 3.75, 11.173, 19.704], ["Cu", 7.929, 11.271, 19.644], ["Cu", 3.939, 6.259, 19.75], ["Cu", 8.15, 3.708, 19.626], ["Cu", 4.003, 1.19, 19.622], ["Al", 10.008, 7.484, 20.688], ["Al", 6.017, 4.949, 20.642], ["Al", 1.939, 2.393, 20.669], ["Al", 9.933, 12.482, 20.604], ["Al", 5.953, 10.028, 20.61], ["Al", 8.737, 4.945, 21.915], ["Al", 4.669, 2.446, 21.892], ["Al", 0.559, -0.012, 21.919], ["Al", 8.551, 10.032, 21.962], ["Al", 4.493, 7.476, 21.985], ["Al", 7.386, 7.407, 21.965], ["Al", 3.309, 4.91, 21.955], ["Al", 7.478, 2.452, 21.882], ["Al", 7.202, 12.474, 21.888], ["Al", 3.185, 9.939, 21.987], ["Al", 6.014, 4.952, 23.303], ["Al", 1.93, 2.448, 23.315], ["Al", 9.928, 12.472, 23.287], ["Al", 5.86, 9.972, 23.304], ["Al", 10.088, 7.456, 23.342], ["Cu", 3.912, 6.19, 24.053], ["Cu", 8.101, 3.695, 24.033], ["Cu", 4.038, 1.201, 24.022], ["Cu", 3.765, 11.239, 24.037], ["Cu", 7.971, 8.716, 24.036], ["Cu", 5.941, 7.461, 24.025], ["Cu", 1.864, 4.95, 24.005], ["Cu", 6.071, 2.446, 23.998], ["Cu", 5.805, 12.474, 24.006], ["Cu", 10.0, 9.974, 24.03], ["Al", 10.431, 9.934, 17.611], ["Al", 8.342, 7.407, 17.612], ["Cu", 6.057, 2.457, 19.749], ["Al", 6.399, 4.994, 17.745], ["Al", 4.575, 2.585, 17.594], ["Al", 4.899, 10.134, 17.571], ["Cu", 7.981, 8.721, 19.793], ["Al", 2.878, 0.004, 17.562], ["Cu", 8.966, 5.005, 17.516], ["Cu", 3.648, 4.903, 17.601], ["Al", 2.837, 7.22, 17.573], ["Al", 7.337, 2.483, 17.557], ["Cu", 10.0, 9.953, 19.999], ["Cu", 3.962, 3.694, 19.82], ["Al", 5.543, 7.542, 17.578], ["Al", 3.838, 8.716, 19.56], ["Al", 1.775, 2.669, 17.745], ["Cu", 5.747, 12.458, 19.825]]}, "run_times": ["r²SCAN relaxation of a bulk crystal, in our DFT code (1 atoms): 4 s on 8 vCPUs (AMD EPYC).", "r²SCAN relaxation of a bulk crystal, in our DFT code (6 atoms): 8 s on 16 vCPUs (AMD EPYC).", "r²SCAN relaxation of the bulk crystals on their common plane lattice, in our DFT code (6 atoms): 51 s on 16 vCPUs (AMD EPYC).", "search for the stack's forms with the learned potentials PET-MAD-XS and PET-MAD, 4 runs (155 to 170 atoms): 562 to 1,106 s each on 16 vCPUs (AMD EPYC, Intel Xeon).", "r²SCAN relaxation of the stack, in our DFT code, 4 runs (155 atoms): 222 to 3,426 s each on 32 vCPUs (AMD EPYC, Intel Xeon).", "search at one count of a lead's atoms with the learned potentials PET-MAD-XS and PET-MAD, 5 runs (158 to 173 atoms): 259 to 1,034 s each on 16 vCPUs (AMD EPYC, Intel Xeon).", "r²SCAN relaxation of the stack, in our DFT code, 17 runs (161 to 170 atoms): 25 to 33 s each on one H100.", "r²SCAN single point of a strained bulk crystal, in our DFT code (6 atoms): 123 s on 16 vCPUs (Intel Xeon).", "r²SCAN single point, in our DFT code, 3 runs (155 to 170 atoms): 68 to 84 s each on one H100.", "r²SCAN relaxation of one of the parted halves, in our DFT code (75 atoms): 99 s on 16 vCPUs (AMD EPYC).", "r²SCAN single point, in our DFT code, 2 runs (75 to 80 atoms): 993 to 998 s each on 16 vCPUs (AMD EPYC, Intel Xeon).", "PBEsol relaxation of a bulk crystal, in our DFT code (1 atoms): 6 s on 8 vCPUs (AMD EPYC).", "PBEsol relaxation of a bulk crystal, in our DFT code (6 atoms): 15 s on 16 vCPUs (AMD EPYC).", "PBEsol single point, in our DFT code, in which at least one calculation stopped for want of memory: 460 s on 16 vCPUs (AMD EPYC).", "PBEsol single point, in our DFT code (75 atoms): 974 s on 32 vCPUs (Intel Xeon).", "RPBE relaxation of a bulk crystal, in our DFT code (1 atoms): 6 s on 8 vCPUs (AMD EPYC).", "RPBE relaxation of a bulk crystal, in our DFT code (6 atoms): 14 s on 16 vCPUs (AMD EPYC).", "RPBE single point, in our DFT code, 2 runs (75 to 80 atoms): 188 to 418 s each on 16 vCPUs (AMD EPYC).", "r²SCAN relaxation of one of the parted halves, in our DFT code (80 atoms): 14 s on one H100.", "PBEsol single point, in our DFT code (80 atoms): 202 s on 16 vCPUs (AMD EPYC).", "PBEsol single point, in our DFT code, 2 runs (155 to 170 atoms): 42 to 43 s each on one H100.", "RPBE single point, in our DFT code, 2 runs (155 to 170 atoms): 35 to 42 s each on one H100.", "PBEsol single point of a strained bulk crystal, in our DFT code (6 atoms): 98 s on 16 vCPUs (Intel Xeon).", "RPBE single point of a strained bulk crystal, in our DFT code (6 atoms): 83 s on 16 vCPUs (Intel Xeon).", "r²SCAN transmission in our DFT code, 3 runs (305 to 320 atoms): 156 to 178 s each on one H100.", "PBEsol transmission in our DFT code, 2 runs (305 to 320 atoms): 144 to 193 s each on one H100.", "LAK transmission in our DFT code, 2 runs (305 to 320 atoms): 200 to 265 s each on one H100."]}